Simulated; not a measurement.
{"formula": "CaGa2S4", "space_group": "Fddd", "property": "surface energy and band edges", "of": {"face": "(0 0 1)", "terminations": ["half a plane of Ca, with S at 0.83 Å, Ga2S2 at 2.55 Å, S at 4.27 Å and Ca at 5.08 Å beneath it as cut", "half a plane of Ca, with S at 0.83 Å, Ga2S2 at 2.55 Å, S at 4.27 Å and Ca at 5.08 Å beneath it as cut"]}, "method": {"name": "r²SCAN on a slab, with HSE06 for the band edges that are marked so", "program": "dft", "known_error": "In our tests on ten faces, ionisation energies were on average 0.4 eV off in HSE06 and 0.8 in r²SCAN, and up to 1.1 and 1.7 too low (MgO), and seven faces' affinities 0.3 and 0.4 eV off on average, and up to 0.9 and 1.2; the surface energy is untested."}, "notes": ["The band edges are the crystal's own, and leave out the face's states in the gap, which either side may hold.", "The cut leaves half of one plane on each side, and a face that ends in a whole plane can have very different values.", "The cut breaks 13.1 Ca–S (3.00 to 3.06 Å) bonds per nm², for the two new faces together.", "The slab's two sides end in the same planes, but their atoms may lie differently, so its energy and stress are their means, and any pair of numbers has one for each.", "The slab is bare and stoichiometric. A learned potential (PET-OMat) chose its cut and starting positions, from which r²SCAN relaxed it, with its middle held. A reconstruction may have been missed.", "The remaining notes are on the crystal's structure and ground state.", "The gap in r²SCAN is typically 20 to 30% too narrow, by our tests."], "structure": {"origin_choice": 2, "cell": {"a": 12.15, "b": 20.129, "c": 20.23}, "sites": [["Ca", "8a", 0.125, 0.125, 0.125], ["Ca", "8b", 0.125, 0.125, 0.625], ["Ca", "16g", 0.125, 0.125, 0.3728], ["Ga", "32h", 0.0861, 0.3043, 0.2498], ["Ga", "32h", 0.1243, 0.2617, 0.7507], ["S", "32h", 0.0008, 0.3439, 0.4986], ["S", "32h", 0.0015, 0.2502, 0.6653], ["S", "32h", 0.0014, 0.0002, 0.9147], ["S", "32h", 0.0158, 0.0814, 0.7512]], "relaxed_in": "r²SCAN", "starting_structure": "a calculated one from the Materials Project", "slab": {"atoms": 168, "thickness_A": 30.3, "surface_cell": {"a": 11.76, "b": 11.76, "gamma": 117.8}}}, "values": {"mean_surface_energy_J_per_m2": 0.53, "ionisation_energy_eV": [5.1, 4.92], "electron_affinity_eV": [1.88, 1.71], "ionisation_energy_hse06_eV": [5.47, 5.3], "electron_affinity_hse06_eV": [1.53, 1.35], "filled_surface_states_above_valence_top_eV": 0.33, "mean_tensile_surface_stress_averaged_over_directions_N_per_m": -0.4, "outer_atoms_move_out_from_slab_middle_A": [{"Ca": {"least": -0.74, "greatest": -0.63}}, {"Ca": -0.61}]}, "ground_state": {"method": "r²SCAN", "program": "dft", "energy_above_hull_meV_per_atom": 0, "magnetic_order": "none"}, "notes_on_the_results": {"notes": ["Another cut of this face gives 0.47 J/m², as the mean of its two sides.", "Another cut of this face gives 0.52 J/m², as the mean of its two sides."]}, "run_times": {"this_property": ["The learned potential PET-OMat, first guess at the structure, which DFT may not use (56 atoms): 8 s on 4 vCPUs (AMD EPYC).", "The learned potential PET-OMat, screening and relaxations of candidate slabs, 4 runs: from 68 s (at most 128 atoms, 1 face) to 7.1 min (at most 200 atoms, 4 faces) on 16 vCPUs (AMD EPYC), summing to 16 min.", "r²SCAN single point, 26 runs: from 14 s (56 atoms, 12 k-points) to 22 min (168 atoms, 25 k-points, cell with vacuum) on 16 vCPUs, summing to 69 min.", "r²SCAN relaxation in a fixed cell, 10 runs (4 k-points, cell with vacuum): from 1.9 min (112 atoms, 5 steps) to 6.4 min (168 atoms, 5 steps) on 16 vCPUs (Intel Xeon), summing to 34 min.", "r²SCAN single point with band energies, 6 runs: from 16 s (56 atoms, 9 k-points, bands at 1 k-point) to 15 min (168 atoms, 4 k-points, bands at 14 k-points, cell with vacuum) on 16 vCPUs (Intel Xeon), summing to 61 min.", "r²SCAN single point with band energies (56 atoms, 4 k-points, bands at 1 k-point): 35 s on 4 vCPUs (Intel Xeon).", "HSE06 single point with band energies (56 atoms, 4 k-points, bands at 4 k-points): 89 s on 32 vCPUs (Intel Xeon).", "HSE06 single point, 5 runs (112 atoms, cell with vacuum): from 5.4 min (1 k-point) to 16 min (4 k-points) on 16 vCPUs, summing to 59 min.", "Together these used 65 vCPU-hours.", "These runs were for 6 cuts of its faces together."]}}